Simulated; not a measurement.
{"material": "P2₁3 PtAl(110) on Cmcm Y₃Ge₄(001)", "family": "joints between two conductors", "design": {"substrate": "Y3Ge4", "film": "PtAl", "fit": 1}, "method": "One abrupt interface between two stoichiometric slabs in vacuum, at 0 K, with the film strained to the substrate. Indices are on the axes of each space group's standard setting. Each crystal was relaxed beforehand in r²SCAN+rVV10 in VASP. The learned potential PET-MAD ranked its faces and endings, and with D3 chose the arrangement, and but for magnetic metals and some other magnets set the film's thinning and inner displacements and each slab's far face, which DFT holds as they are. r²SCAN+rVV10 in our DFT code (PAW, 480 eV, dipole correction) relaxed up to 6 Å on each side of the interface, and the same atoms of each slab alone, for up to three pairs of endings. The values are those of the pair with the highest work of separation less the cost of its two cuts, which is the potential's less what the bare slabs gain in DFT.", "check_against_measurements": {"summary": "The works were compared with published values for 30 pairs. The 6 pairs of solid elements, whose values rest on estimated surface energies, were 0.27 J/m² off (root mean square), but the 24 of a metal on a carbide, nitride or boride, mostly measured as liquid drops and then raised by 28% (the median by which the solid metals' calculated surface energies exceed their liquids' measured surface tensions), were 1.3 J/m² too high on average, and their differences hardly beat predicting none (1.15 against 1.26 J/m²). The work functions of 41 faces, nearly all of elements, were 0.31 eV off, and 0.11 eV too low on average. Works between other compounds, and the distance, are unchecked. About a fifth of the library was added after this comparison: most of its magnets, ordered alloys and semimetals, every crystal of over 24 atoms, and those with Pr, Nd or a noble gas.", "properties": {"work of separation": {"bar": "missed, with an error in a change of 1.18 J/m², against a bar of 0.45 and 1.44 for predicting no change", "least_change_taken_as_resolved": "1.45 J/m²"}, "contact potential": {"bar": "missed, with an error in a change of 0.41 eV, against a bar of 0.30 and 0.82 for predicting no change", "least_change_taken_as_resolved": "0.45 eV"}}}, "warnings": ["Nothing tests how far the two crystals would react in time, or whether this interface could be grown. Other faces, endings or oxygen contents can give very different values."], "substrate": {"formula": "Y3Ge4", "space_group": "Cmcm", "lattice_lengths_A": [4.066, 10.633, 14.208], "face": "(001)", "cells_in_the_ending": 1, "outer_planes_before_relaxing": "YGe, YGe at 2.2 Å", "on_the_relaxed_bare_face": "each element's outermost atom lies at a depth of 0.0 Å for Ge and 0.0 Å for Y", "bare_work_function_eV": 2.99}, "film": {"formula": "PtAl", "space_group": "P2_13", "lattice_lengths_A": [4.869, 4.869, 4.869], "face": "(110)", "cells_in_the_ending": 1, "outer_planes_before_relaxing": "Pt, PtAl at 0.7 Å, Al at 1.3 Å, Al at 1.7 Å", "on_the_relaxed_bare_face": "each element's outermost atom lies at a depth of 0.0 Å for Pt and 0.5 Å for Al", "note": "The lattice lengths are the unstrained crystal's, and the bare levels the strained film's.", "bare_work_function_eV": 4.94}, "fit": "4 cells of PtAl(110) on 6 of Y₃Ge₄(001), with [1-11] along [100], in 129.7 Å² and 212 atoms; the film is strained by +1.3% and −4.5% in the plane and +1.8% along its normal", "values": {"work_of_separation_J_per_m2": 2.54, "shortest_distance_across_A": 2.43, "contact_potential_eV": 1.95}, "standard_errors": {"work_of_separation_J_per_m2": 0.01, "contact_potential_eV": 0.09, "shortest_distance_across_A": 0.02}, "definitions": {"work_of_separation_J_per_m2": "The energy to part the interface into two relaxed slabs, with the film still strained.", "shortest_distance_across_A": "The shortest distance between an atom of the substrate and one of the film.", "contact_potential_eV": "The film's work function less the substrate's, on the bare faces that join.", "standard_errors": "Rough allowances for tied endings, a field in a slab, charge in r²SCAN's bands or a semimetal's gap on the k-mesh. They aren't statistical, and leave out the method's own error."}, "search": ["the learned potential PET-MAD, with D3's dispersion, relaxed 126 placings of 9 pairs of endings, and has a work of separation of 2.72 J/m² for this one", "Y₃Ge₄ ends, before relaxing and in one cell of its face, in YGe, YGe at 2.2 Å", "PtAl ends, before relaxing and in one cell of its face, in Pt, PtAl at 0.7 Å, Al at 1.3 Å, Al at 1.7 Å", "PtAl is chiral, and the search may have laid it in either hand"], "other_endings": ["in the same DFT with PtAl ending in PtAl, Pt at 0.7 Å, Pt at 1.1 Å, PtAl at 1.7 Å, which ranks 0.10 J/m² behind: contact potential +1.78 eV and work of separation 2.57 J/m², with a bare work function of 4.77 eV for PtAl and Al–Ge nearest across (its joined cell's furthest atom, of Pt, moved 1.79 Å; less sure, for a rearranged joined cell)", "in the same DFT with PtAl ending in Al, PtAl at 0.6 Å, Pt at 1.3 Å, Pt at 1.7 Å, which ranks 0.26 J/m² behind: contact potential +1.71 eV and work of separation 2.15 J/m², with a bare work function of 4.69 eV for PtAl and Pt–Ge nearest across (its joined cell's furthest atom, of Al, moved 1.96 Å; less sure, for a rearranged joined cell)", "another pair of endings ties with the first, in this ranking or in the potential's alone, so its values could have come first"], "bonding": "shortest distance across 2.43 Å (Pt–Ge, the film's atom first); contacts within 1.17 times their covalent radii and 0.7 Å of both atoms' shortest: Pt–Ge 6.2 per nm² at 2.43–2.79 Å, Al–Ge 2.3 per nm² at 2.62–2.82 Å, Pt–Y 6.9 per nm² at 2.73–3.04 Å, Al–Y 4.6 per nm² at 2.92–3.28 Å", "structure": {"cell_A": [[-8.133, 0.0, 0.0], [-2.033, -15.95, 0.0], [0.0, 0.0, 40.96]], "symbols": "Ge Y Ge Y Ge Ge Y Ge Y Ge Y Ge Ge Y Ge Y Ge Y Ge Ge Y Ge Y Ge Y Ge Ge Y Ge Y Ge Y Ge Ge Y Ge Y Ge Y Ge Ge Y Ge Y Ge Y Ge Ge Y Ge Y Ge Y Ge Ge Y Ge Y Ge Y Ge Ge Y Ge Y Ge Y Ge Ge Y Ge Y Ge Y Ge Ge Y Ge Y Ge Y Ge Ge Y Pt Pt Al Al Al Pt Al Pt Pt Pt Al Al Al Pt Al Pt Pt Pt Al Al Al Pt Al Pt Pt Pt Al Al Al Pt Al Pt Pt Pt Al Al Al Pt Al Pt Pt Pt Al Al Al Pt Al Pt Pt Pt Al Al Al Pt Al Pt Pt Pt Al Al Al Pt Al Pt Pt Pt Al Al Al Pt Al Pt Pt Pt Al Al Al Pt Al Pt Pt Pt Al Al Al Pt Al Pt Pt Pt Al Al Al Pt Al Pt Pt Pt Al Al Al Pt Al Pt Pt Pt Al Al Al Pt Al Pt Pt Pt Al Al Al Pt Al Pt Pt Pt Al Al Al Pt Al Pt", "substrate_atoms": 84, "positions_from_the_learned_potential_A": [[-8.13, -11.21, 6.7], [-6.1, -8.88, 7.8], [-4.07, -6.58, 8.04], [-6.1, -5.82, 10.06], [-4.06, -8.27, 9.96], [-4.07, -6.59, 12.01], [-6.1, -8.83, 12.19], [-8.13, -10.63, 13.56], [-4.12, -7.07, 15.0], [-6.15, -9.3, 15.15], [-4.16, -10.1, 17.12], [-6.28, -7.67, 17.17], [-6.2, -9.6, 19.34], [-4.24, -7.18, 19.22], [-6.1, -5.9, 6.7], [-4.07, -3.56, 7.8], [-2.04, -1.26, 8.04], [-4.07, -0.5, 10.06], [-2.03, -2.95, 9.96], [-2.03, -1.28, 12.01], [-4.07, -3.51, 12.19], [-6.1, -5.32, 13.56], [-2.02, -1.81, 14.95], [-4.11, -4.05, 15.2], [-2.0, -4.79, 17.14], [-4.11, -2.39, 17.14], [-3.95, -4.01, 19.18], [-1.79, -1.81, 18.93], [-4.07, -0.58, 6.7], [-4.07, -14.2, 7.8], [-2.04, -11.9, 8.04], [-4.07, -11.13, 10.06], [-2.03, -13.58, 9.96], [-2.03, -11.91, 12.01], [-4.07, -14.15, 12.19], [-4.07, 0.0, 13.56], [-2.01, -12.39, 14.95], [-4.07, -14.64, 15.06], [-10.1, -15.44, 16.94], [-4.07, -13.01, 17.08], [-3.99, -14.78, 18.99], [-1.94, -12.4, 18.94], [-4.07, -11.21, 6.7], [-2.03, -8.88, 7.8], [-8.14, -6.58, 8.04], [-2.03, -5.82, 10.06], [-8.13, -8.27, 9.96], [-8.13, -6.59, 12.01], [-2.03, -8.83, 12.19], [-4.07, -10.63, 13.56], [-8.17, -7.08, 14.96], [-2.06, -9.32, 15.13], [-8.17, -10.08, 17.17], [-2.1, -7.69, 17.18], [-2.25, -9.46, 19.14], [-8.44, -7.08, 19.44], [-2.03, -5.9, 6.7], [-8.13, -3.56, 7.8], [-6.1, -1.26, 8.04], [-8.13, -0.5, 10.06], [-6.1, -2.95, 9.96], [-6.1, -1.28, 12.01], [-8.13, -3.51, 12.19], [-2.03, -5.32, 13.56], [-6.06, -1.81, 14.9], [-8.09, -4.05, 15.13], [-6.19, -4.74, 17.39], [-7.98, -2.36, 17.0], [-8.08, -4.19, 19.72], [-6.07, -1.8, 19.58], [-8.13, -0.58, 6.7], [-8.13, -14.2, 7.8], [-6.1, -11.9, 8.04], [-8.13, -11.13, 10.06], [-6.1, -13.58, 9.96], [-6.1, -11.91, 12.01], [-8.13, -14.15, 12.19], [0.0, 0.0, 13.56], [-6.08, -12.39, 14.92], [-8.07, -14.64, 15.07], [-6.05, -15.44, 17.08], [-8.0, -13.02, 17.1], [-8.11, -14.81, 19.01], [-6.0, -12.6, 19.43], [-6.19, -2.52, 34.26], [-7.9, -0.32, 33.71], [-5.39, -0.21, 33.78], [-1.66, -1.92, 33.19], [-3.71, -14.91, 32.84], [-6.08, -4.57, 32.07], [-7.0, -2.03, 32.01], [-8.29, -15.62, 31.33], [-0.83, -0.68, 30.96], [-5.13, -2.32, 30.32], [-2.1, -14.28, 30.3], [-6.94, -3.94, 29.61], [-7.06, -0.95, 29.22], [-0.74, -2.56, 28.53], [-1.67, -0.08, 28.58], [-2.98, -13.67, 27.9], [-6.16, -2.69, 27.47], [-7.93, -0.32, 26.8], [-5.4, -0.34, 26.78], [-1.63, -1.96, 26.12], [-3.77, -14.91, 25.74], [-6.1, -4.57, 25.0], [-7.02, -2.08, 25.08], [-8.31, -15.64, 24.4], [-0.84, -0.7, 24.03], [-5.2, -2.29, 23.3], [-2.11, -14.28, 23.31], [-6.96, -3.88, 22.54], [-7.11, -0.83, 22.31], [-0.66, -2.48, 21.51], [-1.81, -0.12, 21.62], [-3.09, -13.71, 21.06], [-5.68, -14.48, 34.26], [-7.39, -12.28, 33.71], [-4.88, -12.17, 33.78], [-9.29, -13.88, 33.19], [-9.3, -10.92, 32.84], [-3.53, -0.59, 32.07], [-6.49, -14.0, 32.01], [-5.75, -11.64, 31.33], [-8.46, -12.65, 30.96], [-4.62, -14.28, 30.32], [-7.69, -10.3, 30.3], [-6.43, -15.9, 29.61], [-6.55, -12.91, 29.22], [-8.37, -14.53, 28.53], [-9.29, -12.05, 28.58], [-8.57, -9.69, 27.9], [-5.65, -14.66, 27.47], [-7.42, -12.28, 26.8], [-4.89, -12.31, 26.78], [-9.26, -13.91, 26.15], [-9.36, -10.9, 25.74], [-3.57, -0.59, 25.01], [-6.49, -14.06, 25.12], [-5.77, -11.67, 24.45], [-8.45, -12.65, 24.08], [-4.69, -14.37, 23.34], [-7.68, -10.29, 23.29], [-6.5, -15.9, 22.38], [-6.57, -12.99, 22.42], [-8.35, -14.46, 21.42], [-9.29, -12.06, 21.74], [-8.45, -9.82, 20.71], [-3.14, -10.49, 34.26], [-4.85, -8.29, 33.71], [-2.34, -8.19, 33.78], [-6.75, -9.9, 33.19], [-6.76, -6.93, 32.84], [-3.03, -12.55, 32.07], [-3.95, -10.01, 32.01], [-3.21, -7.65, 31.33], [-5.91, -8.66, 30.96], [-2.08, -10.3, 30.32], [-5.15, -6.31, 30.3], [-3.89, -11.91, 29.61], [-4.01, -8.93, 29.22], [-5.83, -10.54, 28.53], [-6.75, -8.06, 28.58], [-6.03, -5.7, 27.9], [-3.11, -10.67, 27.47], [-4.88, -8.29, 26.8], [-2.35, -8.32, 26.78], [-6.7, -9.9, 26.13], [-6.8, -6.92, 25.71], [-3.06, -12.53, 25.0], [-3.93, -10.07, 25.07], [-3.21, -7.72, 24.42], [-5.87, -8.67, 24.0], [-2.06, -10.27, 23.27], [-5.14, -6.33, 23.3], [-3.89, -11.89, 22.51], [-3.94, -8.99, 22.17], [-5.82, -10.62, 21.65], [-6.6, -8.07, 21.59], [-6.12, -5.6, 20.78], [-8.73, -6.5, 34.26], [-2.31, -4.3, 33.71], [-7.93, -4.2, 33.78], [-4.2, -5.91, 33.19], [-4.22, -2.94, 32.84], [-8.62, -8.56, 32.07], [-1.41, -6.02, 32.01], [-0.67, -3.66, 31.33], [-3.37, -4.67, 30.96], [-7.67, -6.31, 30.32], [-2.61, -2.32, 30.3], [-1.34, -7.92, 29.61], [-1.47, -4.94, 29.22], [-3.28, -6.55, 28.53], [-4.21, -4.07, 28.58], [-3.49, -1.71, 27.9], [-8.7, -6.68, 27.47], [-2.34, -4.31, 26.8], [-7.94, -4.33, 26.78], [-4.16, -5.94, 26.13], [-4.28, -2.94, 25.72], [-8.62, -8.53, 24.99], [-1.39, -6.09, 25.04], [-0.68, -3.73, 24.36], [-3.33, -4.68, 24.06], [-7.68, -6.33, 23.21], [-2.6, -2.35, 23.31], [-1.32, -7.97, 22.44], [-1.4, -4.94, 22.09], [-3.25, -6.54, 21.67], [-4.28, -4.15, 21.76], [-3.54, -1.9, 20.99]], "relaxed_positions_A": [[-8.13, -11.21, 6.7], [-6.1, -8.88, 7.8], [-4.07, -6.58, 8.04], [-6.1, -5.82, 10.06], [-4.06, -8.27, 9.96], [-4.07, -6.59, 12.01], [-6.1, -8.83, 12.19], [-8.13, -10.63, 13.56], [-4.12, -7.12, 14.99], [-6.16, -9.34, 15.15], [-4.16, -10.13, 17.1], [-6.26, -7.72, 17.21], [-6.28, -9.71, 19.33], [-4.23, -7.21, 19.26], [-6.1, -5.9, 6.7], [-4.07, -3.56, 7.8], [-2.04, -1.26, 8.04], [-4.07, -0.5, 10.06], [-2.03, -2.95, 9.96], [-2.03, -1.28, 12.01], [-4.07, -3.51, 12.19], [-6.1, -5.32, 13.56], [-2.01, -1.84, 14.95], [-4.11, -4.08, 15.19], [-1.99, -4.81, 17.11], [-4.1, -2.41, 17.15], [-3.89, -3.99, 19.17], [-1.77, -1.8, 18.93], [-4.07, -0.58, 6.7], [-4.07, -14.2, 7.8], [-2.04, -11.9, 8.04], [-4.07, -11.13, 10.06], [-2.03, -13.58, 9.96], [-2.03, -11.91, 12.01], [-4.07, -14.15, 12.19], [-4.07, 0.0, 13.56], [-2.01, -12.44, 14.92], [-4.06, -14.68, 15.06], [-10.1, -15.46, 16.95], [-4.05, -13.05, 17.07], [-4.02, -14.79, 18.99], [-1.93, -12.39, 18.94], [-4.07, -11.21, 6.7], [-2.03, -8.88, 7.8], [-8.14, -6.58, 8.04], [-2.03, -5.82, 10.06], [-8.13, -8.27, 9.96], [-8.13, -6.59, 12.01], [-2.03, -8.83, 12.19], [-4.07, -10.63, 13.56], [-8.16, -7.13, 14.95], [-2.06, -9.38, 15.1], [-8.19, -10.12, 17.16], [-2.09, -7.74, 17.18], [-2.27, -9.47, 19.12], [-8.45, -7.1, 19.44], [-2.03, -5.9, 6.7], [-8.13, -3.56, 7.8], [-6.1, -1.26, 8.04], [-8.13, -0.5, 10.06], [-6.1, -2.95, 9.96], [-6.1, -1.28, 12.01], [-8.13, -3.51, 12.19], [-2.03, -5.32, 13.56], [-6.06, -1.84, 14.9], [-8.08, -4.09, 15.13], [-6.16, -4.78, 17.36], [-7.93, -2.4, 17.05], [-8.12, -4.24, 19.79], [-6.07, -1.81, 19.56], [-8.13, -0.58, 6.7], [-8.13, -14.2, 7.8], [-6.1, -11.9, 8.04], [-8.13, -11.13, 10.06], [-6.1, -13.58, 9.96], [-6.1, -11.91, 12.01], [-8.13, -14.15, 12.19], [0.0, 0.0, 13.56], [-6.08, -12.43, 14.9], [-8.08, -14.68, 15.08], [-6.05, -15.47, 17.06], [-7.99, -13.06, 17.11], [-8.07, -14.82, 19.05], [-5.97, -12.62, 19.4], [-6.18, -2.52, 34.28], [-7.89, -0.32, 33.73], [-5.38, -0.21, 33.8], [-1.66, -1.92, 33.21], [-3.71, -14.91, 32.86], [-6.07, -4.57, 32.09], [-7.0, -2.03, 32.03], [-8.29, -15.62, 31.34], [-0.83, -0.68, 30.97], [-5.12, -2.32, 30.33], [-2.09, -14.28, 30.31], [-6.93, -3.94, 29.63], [-7.05, -0.95, 29.23], [-0.74, -2.56, 28.55], [-1.66, -0.08, 28.59], [-2.97, -13.67, 27.91], [-6.15, -2.69, 27.49], [-7.92, -0.32, 26.81], [-5.4, -0.34, 26.8], [-1.63, -1.96, 26.14], [-3.76, -14.9, 25.73], [-6.1, -4.55, 25.0], [-7.02, -2.07, 25.1], [-8.31, -15.65, 24.4], [-0.84, -0.71, 24.04], [-5.21, -2.3, 23.31], [-2.11, -14.28, 23.29], [-6.96, -3.9, 22.55], [-7.1, -0.84, 22.28], [-0.65, -2.47, 21.51], [-1.82, -0.13, 21.63], [-3.13, -13.7, 21.04], [-5.68, -14.48, 34.28], [-7.38, -12.28, 33.73], [-4.87, -12.17, 33.8], [-9.28, -13.89, 33.21], [-9.3, -10.92, 32.86], [-3.53, -0.59, 32.09], [-6.49, -14.0, 32.03], [-5.75, -11.64, 31.34], [-8.45, -12.65, 30.97], [-4.61, -14.28, 30.33], [-7.68, -10.3, 30.31], [-6.42, -15.9, 29.63], [-6.54, -12.92, 29.23], [-8.36, -14.53, 28.55], [-9.29, -12.05, 28.59], [-8.57, -9.69, 27.91], [-5.64, -14.66, 27.49], [-7.41, -12.28, 26.81], [-4.89, -12.31, 26.8], [-9.26, -13.91, 26.16], [-9.35, -10.89, 25.72], [-3.57, -0.58, 25.0], [-6.49, -14.05, 25.12], [-5.77, -11.66, 24.45], [-8.45, -12.66, 24.08], [-4.69, -14.37, 23.33], [-7.69, -10.3, 23.28], [-6.49, -15.92, 22.42], [-6.56, -12.98, 22.39], [-8.33, -14.45, 21.43], [-9.33, -12.06, 21.74], [-8.49, -9.82, 20.71], [-3.13, -10.49, 34.28], [-4.84, -8.29, 33.73], [-2.33, -8.19, 33.8], [-6.74, -9.9, 33.21], [-6.76, -6.93, 32.86], [-3.02, -12.55, 32.09], [-3.95, -10.01, 32.03], [-3.2, -7.65, 31.34], [-5.91, -8.66, 30.97], [-2.07, -10.3, 30.33], [-5.14, -6.31, 30.31], [-3.88, -11.91, 29.63], [-4.0, -8.93, 29.23], [-5.82, -10.54, 28.55], [-6.75, -8.06, 28.59], [-6.02, -5.7, 27.91], [-3.1, -10.67, 27.49], [-4.87, -8.29, 26.81], [-2.35, -8.32, 26.8], [-6.71, -9.91, 26.15], [-6.81, -6.92, 25.71], [-3.05, -12.53, 25.0], [-3.93, -10.05, 25.08], [-3.23, -7.7, 24.45], [-5.89, -8.68, 24.02], [-2.08, -10.27, 23.26], [-5.17, -6.33, 23.33], [-3.91, -11.9, 22.52], [-3.96, -8.98, 22.21], [-5.82, -10.58, 21.63], [-6.63, -8.06, 21.59], [-6.17, -5.64, 20.8], [-8.73, -6.5, 34.28], [-2.3, -4.3, 33.73], [-7.92, -4.2, 33.8], [-4.2, -5.91, 33.21], [-4.21, -2.94, 32.86], [-8.61, -8.56, 32.09], [-1.41, -6.02, 32.03], [-0.66, -3.66, 31.34], [-3.37, -4.67, 30.97], [-7.66, -6.31, 30.33], [-2.6, -2.32, 30.31], [-1.34, -7.92, 29.63], [-1.46, -4.94, 29.23], [-3.28, -6.55, 28.55], [-4.21, -4.07, 28.59], [-3.48, -1.71, 27.91], [-8.69, -6.68, 27.49], [-2.33, -4.31, 26.81], [-7.94, -4.33, 26.8], [-4.16, -5.94, 26.14], [-4.28, -2.93, 25.72], [-8.64, -8.53, 24.99], [-1.4, -6.08, 25.05], [-0.68, -3.74, 24.38], [-3.34, -4.67, 24.07], [-7.7, -6.32, 23.23], [-2.6, -2.37, 23.3], [-1.33, -7.97, 22.43], [-1.41, -4.96, 22.08], [-3.28, -6.54, 21.72], [-4.32, -4.16, 21.74], [-3.56, -1.91, 20.99]], "largest_force_eV_per_A": 0.018}, "run_times": ["structure search with the learned potential PET-MAD and D3 (212 atoms): 908 s on 16 vCPUs (AMD EPYC).", "r²SCAN+rVV10 relaxation of a slab in our DFT code, 7 runs (84 to 212 atoms): 177 to 1,806 s each on 16 vCPUs (Intel Xeon).", "r²SCAN+rVV10 single point of a slab in our DFT code, 7 runs (84 to 212 atoms): 77 to 1,039 s each on 16 vCPUs (Intel Xeon)."]}